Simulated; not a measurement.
{"series": "Scattering at Ru(10-10), ending in Ru that lies 0.78 Å above the next layer, with one point defect in a cell", "what_changes": "the defect", "about": "These values are gathered from the members' own records, and the series may have further members that aren't given here. A pair of members is compared in the methods that have both. The methods disagree on it if two put it in opposite orders, each by more than any stated margin, and it's otherwise too close to tell if one is within that margin. Signs are counted likewise. A percentage is null where the mean size is within the margin. Agreement between methods doesn't show that they're right.", "quantities": [{"quantity": "drift_lost", "methods_and_checks": ["Plane-wave PAW DFT in the DFT code gave the probabilities with which the face reflects each Bloch state at the Fermi level of a half-infinite crystal into each other one. Boltzmann's equation then gave what that costs a current along the face, with the crystal's own band velocities and one mean free path for all states. Nothing is fitted. Structures were relaxed in r²SCAN (with rVV10 under a sheet), in cells about 1 nm wide, but for steps and ordered layers. A learned potential first relaxed any defects and roughness, and annealed or melted any cover that was laid at random, which may have ordered. All methods share those structures. Faces and their endings were chosen by their geometry, and not by their energies. drift_lost is 0 for a face that keeps every electron's velocity along it, and 1 for a diffuse one, and it passes 1 where electrons are turned back. One minus it is the specularity that gives a thick film the same resistivity under Fuchs' boundary condition on this crystal's own Fermi surface. That isn't the one that the free-electron formula would fit, nor the share that keeps its wavevector. The added resistivity times the thickness is for one such face on a film that is much thicker than the mean free path, and doesn't depend on that path. Both are means over the current's directions in the face, unless one is named. A point defect's cross-section is the rise in drift_lost over the flat bare face's, times the area for each defect. The atoms are frozen. Left out are roughness on scales beyond the cell, any conduction by surface states or by a covering layer itself, collisions while an electron lingers at the face, and a thin film's own quantised bands. This method missed its lab check. The main method differed from 14 measured rises in resistivity of thin single-crystal films, of 6 elemental metals, by a factor of 1.8 on average (all too low), with a guessed roughness or cover and the other face diffuse. In the one magnet it was over fourfold too low. It differed from 12 measured effects of covering or roughening a face by a factor of 2.0 on average, and on differences between one metal's covers did hardly better than predicting none. Nearly all of those measurements are from one laboratory. No compound has a firm check. Earlier calculations of scattering at faces missed too. For adsorbates in eight small cells, a cutoff of 570 eV, a thicker slab and a denser self-consistent mesh each moved drift_lost by at most 1.5%, four times the summed k-points by at most 3% (but one bare face's by 7%), and a deeper and finer relaxation by at most 6%. Cells 1.5 times as wide moved it by at most 3% for four rough faces and by +13% for an oxidised one, and raised four lone adsorbates' cross-sections by 0 to 23%. A smearing of 0.2 eV can itself change a face's reflections. Quantum wave packets, in tight-binding models fitted to DFT, were run on wide unrelaxed films 4 to 10 nm thick, with a lifetime of 15 fs. Their rise over the bulk's resistivity was the following multiple of this model's for the same finite film: 1.07 to 1.4 for rough Cu(111) and Cu(100), 1.4 to 1.6 for rough Rh(111), 1.6 to 2.4 for rough Mo(100), 0.8 to 0.9 for flat Cu(111), 1.2 to 1.3 for flat Rh(111), and 1.6 to 1.9 for flat Mo(100). On flat Cu(100) they gave a rise of 2 to 4%, where this model gives under 0.5%."], "members": [{"member": "flat and bare", "r²SCAN": 0.454, "PBEsol": 0.444, "LAK": 0.458}, {"member": "one adsorbed Al in the cell", "note": "It has one in each 92 Å².", "r²SCAN": 0.668, "PBEsol": 0.657, "LAK": 0.673}, {"member": "one adsorbed C in the cell", "note": "It has one in each 92 Å².", "r²SCAN": 0.701, "PBEsol": 0.693, "LAK": 0.694}, {"member": "one adsorbed Cl in the cell", "note": "It has one in each 92 Å².", "r²SCAN": 0.63, "PBEsol": 0.621, "LAK": 0.637}, {"member": "one adsorbed Co in the cell"}, {"member": "one adsorbed F in the cell", "note": "It has one in each 92 Å².", "r²SCAN": 0.602, "PBEsol": 0.593, "LAK": 0.605}, {"member": "one adsorbed H in the cell", "note": "It has one in each 92 Å².", "r²SCAN": 0.553, "PBEsol": 0.54, "LAK": 0.568}, {"member": "one adsorbed N in the cell", "note": "It has one in each 92 Å².", "r²SCAN": 0.726, "PBEsol": 0.717, "LAK": 0.728}, {"member": "one adsorbed O in the cell", "note": "It has one in each 92 Å².", "r²SCAN": 0.663, "PBEsol": 0.655, "LAK": 0.669}, {"member": "one adsorbed Ru in the cell", "note": "It has one in each 92 Å².", "r²SCAN": 0.666, "PBEsol": 0.664, "LAK": 0.664}, {"member": "one adsorbed S in the cell", "note": "It has one in each 92 Å².", "r²SCAN": 0.649, "PBEsol": 0.636, "LAK": 0.651}, {"member": "one adsorbed Si in the cell", "note": "It has one in each 92 Å².", "r²SCAN": 0.686, "PBEsol": 0.677, "LAK": 0.685}, {"member": "one adsorbed Ta in the cell", "note": "It has one in each 92 Å².", "r²SCAN": 0.722, "PBEsol": 0.713, "LAK": 0.727}, {"member": "one adsorbed Ti in the cell", "note": "It has one in each 92 Å².", "r²SCAN": 0.703, "PBEsol": 0.695, "LAK": 0.709}, {"member": "one of its outermost Ru atoms missing from the cell", "note": "It has one in each 92 Å².", "r²SCAN": 0.69, "PBEsol": 0.679, "LAK": 0.694}]}]}